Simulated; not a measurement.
{"formula": "CoMn2O6", "space_group": "P-31m", "property": "band gap", "method": {"name": "HSE06, without phonons or spin–orbit coupling", "program": "dft", "known_error": "In our tests on 44 magnetic insulators of 3d metals, HSE06 missed the measured gap, mostly an edge of absorption, by 0.7 eV on average, and was usually too wide."}, "notes": ["The least direct gap is taken within one spin.", "HSE06's band edges were sought on its k-mesh, at points where the ground state's bands lie at or near their edges, and where its own levels pointed to a narrower gap. So a place that symmetry doesn't fix is usually taken from those bands, and is only rough.", "Excitations within a partly filled d shell can absorb light far below this gap.", "Coordinates of k are in the reciprocal axes of the conventional cell.", "The remaining notes are on the crystal's structure and ground state.", "r²SCAN+U+rVV10 can choose the wrong magnetic order, or give one to a crystal that really has none."], "caution": "Some of these results are doubtful; see the notes after them.", "structure": {"cell": {"a": 4.924, "c": 4.412}, "sites": [["Co", "1a", 0, 0, 0], ["Mn", "2c", "1/3", "2/3", 0], ["O", "6k", 0.3308, 0, 0.2141]], "relaxed_in": "r²SCAN+U+rVV10 (U = 2.3 eV on Co and 1.7 eV on Mn)", "starting_structure": "a calculated one from the Alexandria database"}, "values": {"band_gap_eV": 2.61, "gap_type": "between opposite spins", "valence_top_at": "near k = (0.37, 0, 0)", "conduction_bottom_at": "Γ", "least_direct_gap_eV": 2.85, "least_direct_gap_at": "Γ", "sizes_of_the_largest_moments_within_atomic_spheres_μB": {"Mn": 2.68, "Co": 1.12}}, "ground_state": {"method": "r²SCAN+U+rVV10", "program": "dft", "energy_above_hull_meV_per_atom": 124, "band_gap_eV": 1.6, "magnetic_order": "ferromagnetic"}, "notes_on_the_results": {"notes": ["Those differ slightly, which adds to the error of any difference between the runs, and can by itself fail a check.", "The valence top is in the majority spin, and the conduction bottom in the other.", "HSE06's result is from a start with the d or f orbitals filled another way.", "From the usual start a spin turned over, and the run ended within 1 meV per atom of it, with no atom moved."]}, "run_times": {"this_property": ["HSE06 single point with band energies (9 atoms, 96 k-points, bands at 4 k-points, spin-polarised): 59 s on 16 vCPUs (AMD EPYC).", "PBEsol+U single point, 2 runs (9 atoms, 36 k-points, spin-polarised): 4 to 5 s each on 4 vCPUs (Intel Xeon).", "PBEsol+U search for the lowest filling of the orbitals (9 atoms, 36 k-points, spin-polarised, light settings): 24 s on 4 vCPUs (AMD EPYC).", "HSE06 single point with band energies (9 atoms, 96 k-points, bands at 4 k-points, spin-polarised): 45 s on 16 vCPUs (Intel Xeon).", "Together these used 30 vCPU-minutes."]}}